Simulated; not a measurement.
{"formula": "C3H5NO2SZn", "space_group": "P2_12_12_1", "property": "pair of antisites", "of": {"defect": "N and O on each other's sites", "charge": 0}, "method": {"name": "r²SCAN+rVV10 supercell, relaxed in a fixed cell", "program": "dft", "known_error": "It wasn't checked against measurement; in our tests larger cells changed it by up to 0.52 eV, and may change it by more where the two atoms aren't neighbours or leave their sites."}, "notes": ["Two nearby atoms of unlike elements, from among N and O, were exchanged in a supercell of 104 atoms that repeats every 10.6 Å, and all atoms were relaxed in the fixed cell.", "Only the neutral defect was calculated, though in a crystal with a gap a charged one may cost less.", "An element's sites are numbered in the order in which the structure lists them.", "The remaining notes are on the crystal's structure and ground state.", "The gap in r²SCAN+rVV10 is typically 20 to 30% too narrow, by our tests."], "values": {"energy_to_exchange_two_nearby_atoms_eV": 0.85}, "structure": {"cell": {"a": 5.931, "b": 8.739, "c": 9.35}, "sites": [["N", "4a", 0.1788, 0.2069, 0.24], ["H", "4a", 0.0204, 0.2256, 0.2774], ["H", "4a", 0.1342, 0.3672, 0.7242], ["H", "4a", 0.1936, 0.1933, 0.6341], ["H", "4a", 0.162, 0.8231, 0.9396], ["H", "4a", 0.1891, 0.0916, 0.2251], ["Zn", "4a", 0.2295, 0.3221, 0.0505], ["C", "4a", 0.0815, 0.2487, 0.7105], ["C", "4a", 0.1582, 0.7439, 0.8486], ["C", "4a", 0.2277, 0.5861, 0.9028], ["O", "4a", 0.0966, 0.5228, 0.9941], ["O", "4a", 0.094, 0.4706, 0.358], ["S", "4a", 0.1083, 0.1454, 0.88]], "relaxed_in": "r²SCAN+rVV10", "starting_structure": "a measured one from the Crystallography Open Database"}, "ground_state": {"method": "r²SCAN+rVV10", "program": "dft", "energy_above_hull_meV_per_atom": 161, "magnetic_order": "none"}, "notes_on_the_results": {"notes": ["The cheapest pair is N–O1 (3.38 Å), whose exchange takes 0.85 eV.", "The mean distance to the atoms that were nearest to each site goes from 1.02 to 1.93 Å with O on N's site (2 H, which end at 0.98 to 2.87 Å) and from 1.28 to 1.32 Å with N on O1's site (1 C). Those atoms are each site's nearest before the swap, and needn't be so afterwards. The distances that shorten by 0.4 Å or more, to under 3.6 Å, are 1 H–N from 2.86 to 1.01 Å, 1 H–Zn from 4.15 to 2.67 Å, 1 C–H from 3.55 to 1.99 Å, 1 H–S from 4.03 to 2.90 Å, 1 C–H from 3.66 to 2.57 Å, 1 C–H from 4.07 to 2.74 Å and 9 more, which may include new bonds. One H atom moves by 2.5 Å.", "The crystal's gap in r²SCAN+rVV10 is 4.61 eV, and the swap leaves no level deep in it, and no free electrons or holes.", "A learned potential (PET-OMat) finds the crystal itself ready to distort, which may be its own error, so DFT started from the undistorted crystal. Other minima weren't looked for, and one may be lower. Also relaxed: N–O2 (2.60 Å), 0.29 eV higher; N–O2 (2.78 Å), 0.46 eV higher; N–O1 (3.61 Å), 1.03 eV higher; N–O1 (3.62 Å), 2.13 eV higher; N–O1 (3.87 Å), 2.18 eV higher. The relaxation kept any symmetry that the pair has, which may be all that stops its atoms from going back."]}, "run_times": {"this_property": ["The learned potential PET-OMat, relaxations of a supercell with an antisite pair (104 atoms, 6 defect positions): 2.6 min on 16 vCPUs (Intel Xeon).", "r²SCAN+rVV10 relaxation in a fixed cell, 7 runs (104 atoms, 9 k-points): from 37 s (7 steps) to 1.8 min (15 steps) on 16 vCPUs, summing to 8.4 min.", "r²SCAN+rVV10 single point, 14 runs: from 15 s (52 atoms, 54 k-points) to 44 s (104 atoms, 9 k-points, spin-polarised) on 16 vCPUs, summing to 7.2 min.", "r²SCAN+rVV10 single point (52 atoms, 18 k-points): 22 s on 4 vCPUs (AMD EPYC).", "Together these used 4.9 vCPU-hours.", "Its runs, timed or not, include those on the perfect crystal."]}}